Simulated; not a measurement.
{"formula": "K2Mo4O13", "space_group": "P-1", "property": "relaxed structure and formation energy", "method": {"name": "r²SCAN", "program": "dft", "known_error": "On oxides and halides in our tests, it missed measured formation enthalpies by 0.07 eV per atom and volumes by 1% on average. Its competing phases and elements may have used any of our builds. Put on one zero, their energies agreed within 0.13 meV per atom in nine of ten, but about one magnetic run in fifty ended in another state."}, "notes": ["A learned potential took the relaxation's first steps, and DFT finished it. No distortion of lower symmetry was looked for, except any that an order of spins or orbitals brings, so the crystal may be unstable against one.", "The hull is built from a list of measured and predicted phases of these elements, in the same method. Most of those were relaxed by a learned potential and then loosely by DFT, which in a few left the potential's cell as it was.", "In our tests the cohesive energies of 22 transition metals missed by 0.4 eV per atom on average, and a compound carries its elements' errors in proportion.", "A label such as K1 counts that element's sites, in the structure's order.", "The formation energy is relative to bcc K, bcc Mo and O₂ molecules.", "A real form can lie above another if it is made at high pressure or temperature. DFT can also misrank two forms, as r²SCAN puts rutile above anatase, and hcp Co above bcc.", "In a wide-gap oxide of Ti, V, Nb, Ta, Mo or W, the gap in r²SCAN is typically 0 to 15% below the measured edge of absorption, by our tests."], "values": {"formation_energy_eV_per_atom": -2.176, "energy_above_hull_meV_per_atom": 15, "cohesive_energy_eV_per_atom": 5.39, "band_gap_eV": 3.49, "gap_is_direct": false, "least_direct_gap_eV": 3.53, "density_g_per_cm3": 3.91, "volume_Å3_per_atom": 14.97, "magnetic_order": "none", "dimensions_of_bonding": 3, "is_polar": false, "nearest_neighbours_Å": {"Mo–O": 1.69, "K–O": 2.67}, "neighbours": {"K1": "10 O at 2.67 to 3.57 Å [3 more O at 3.93 to 4.02 Å]", "K2": "9 O at 2.73 to 3.38 Å [2 more O at 3.81 to 3.91 Å]", "Mo1 and Mo2": "6 O (4 at 1.70 to 2.00 and 2 at 2.28 to 2.34 Å) [MoO₆ octahedron, uneven bonds, angles 70 to 106°]", "Mo3": "6 O (5 at 1.71 to 2.14 and 1 at 2.47 Å) [MoO₆ octahedron, uneven bonds, angles 73 to 106°]", "Mo4": "6 O (2 at 1.69 to 1.72, 2 at 1.94 to 1.99 and 2 at 2.26 to 2.29 Å, the nearest two 104° apart) [MoO₆ octahedron, uneven bonds, angles 70 to 107°]", "O1": "1 Mo at 1.70 Å and 3 K (1 at 2.77, 1 at 3.14 and 1 at 3.38 Å)", "O2": "1 Mo at 1.70 Å and 2 K at 2.67 and 3.02 Å", "O3": "2 Mo at 1.89 and 1.95 Å (120° apart) and 1 K at 2.73 Å", "O4": "1 Mo at 1.69 Å and 2 K at 2.94 and 3.57 Å", "O5": "2 Mo at 1.74 and 2.31 Å (119° apart)", "O6": "3 Mo (1 at 1.97, 1 at 1.99 and 1 at 2.33 Å, the nearest two 113° apart)", "O7 and O8": "1 Mo at 1.71 to 1.72 Å and 2 K at 2.75 to 2.90 Å", "O9 and O10": "1 Mo at 1.72 to 1.73 Å and 3 K at 2.86 to 3.21 Å", "O11": "3 Mo (1 at 1.94, 1 at 2.00 and 1 at 2.26 Å, the nearest two 147° apart)", "O12": "4 Mo (1 at 1.89 and 3 at 2.28 to 2.47 Å)", "O13": "3 Mo (1 at 1.88, 1 at 2.14 and 1 at 2.29 Å)"}, "shortest_distances_of_other_pairs_Å": {"Mo–Mo": 3.22, "K–Mo": 3.64}, "lowest_mixture_of_other_formulas": [{"formula": "K2Mo3O10", "space_group": "C2/c", "share_of_atoms": 0.789, "formation_energy_eV_per_atom": -2.205, "structure_is_from": "the Materials Project"}, {"formula": "MoO3", "space_group": "P2_1/c", "share_of_atoms": 0.21, "formation_energy_eV_per_atom": -2.069, "structure_is_from": "the Materials Project"}], "energy_above_that_mixture_meV_per_atom": 0}, "measured": ["Measured at an unlisted temperature: a = 7.972 Å, b = 8.352 Å, c = 10.024 Å, α = 107.15°, β = 102.76° and γ = 109.80° (Journal of the Chemical Society A: Inorganic, Physical, Theoretical, page 2107, 1971; COD 1527398). The relaxed volume is 1.5% larger. In the measured cell, the relaxed fractional coordinates put every atom within 0.13 Å of its measured place.", "Measured: volume 14.75 Å³/atom (diffraction)."], "structure": {"cell": {"a": 8.047, "b": 8.357, "c": 10.098, "alpha": 107.21, "beta": 103.46, "gamma": 109.44}, "sites": [["K", "2i", 0.1902, 0.2394, 0.3116], ["K", "2i", 0.2438, 0.7845, 0.4326], ["Mo", "2i", 0.2761, 0.6058, 0.727], ["Mo", "2i", 0.2733, 0.2008, 0.707], ["Mo", "2i", 0.3125, 0.5048, 0.0501], ["Mo", "2i", 0.3281, 0.9084, 0.0614], ["O", "2i", 0.0875, 0.6445, 0.6546], ["O", "2i", 0.0965, 0.9833, 0.6436], ["O", "2i", 0.1405, 0.3463, 0.6622], ["O", "2i", 0.1536, 0.941, 0.9589], ["O", "2i", 0.1803, 0.2837, 0.9075], ["O", "2i", 0.2122, 0.6355, 0.9439], ["O", "2i", 0.2153, 0.511, 0.1836], ["O", "2i", 0.2957, 0.9435, 0.2279], ["O", "2i", 0.3677, 0.1869, 0.5692], ["O", "2i", 0.3972, 0.6178, 0.6083], ["O", "2i", 0.4507, 0.8631, 0.8811], ["O", "2i", 0.4641, 0.515, 0.8643], ["O", "2i", 0.4754, 0.2143, 0.8546]], "relaxed_in": "r²SCAN", "before_relaxation": {"source": "a measured one from the Crystallography Open Database", "space_group": "P-1", "cell": {"a": 7.972, "b": 8.352, "c": 10.024, "alpha": 107.15, "beta": 102.76, "gamma": 109.8}, "sites": [["K", "2i", 0.1896, 0.2384, 0.3093], ["K", "2i", 0.2455, 0.7861, 0.4358], ["Mo", "2i", 0.2747, 0.6026, 0.7286], ["Mo", "2i", 0.2769, 0.203, 0.7083], ["Mo", "2i", 0.31, 0.5043, 0.0487], ["Mo", "2i", 0.3292, 0.9076, 0.0615], ["O", "2i", 0.0912, 0.6439, 0.6566], ["O", "2i", 0.1019, 0.9896, 0.6453], ["O", "2i", 0.1342, 0.342, 0.663], ["O", "2i", 0.1588, 0.9446, 0.9604], ["O", "2i", 0.1768, 0.2847, 0.9121], ["O", "2i", 0.2049, 0.6215, 0.9465], ["O", "2i", 0.2208, 0.5131, 0.1906], ["O", "2i", 0.3063, 0.9392, 0.2347], ["O", "2i", 0.3704, 0.189, 0.5667], ["O", "2i", 0.4054, 0.6259, 0.6103], ["O", "2i", 0.4512, 0.8638, 0.8816], ["O", "2i", 0.4554, 0.5124, 0.8646], ["O", "2i", 0.4757, 0.2197, 0.8563]]}}, "notes_on_the_results": {"notes": ["Through their 6 O, Mo1 and Mo4 each share edges with 3 Mo, and corners with 2 Mo (Mo–O–Mo 147 to 157°). Through its 6 O, Mo2 shares edges with 3 Mo, and a corner with 1 Mo (Mo–O–Mo 151°). Through its 6 O, Mo3 shares edges with 5 Mo, and a corner with 1 Mo (Mo–O–Mo 157°). That count leaves out K.", "The crystal lies 15 meV per atom above another structure of this formula, one from the Materials Project in space group Pbca. That structure has a formation energy of −2.191 eV per atom and 14.5 Å³ per atom, and is listed with 152 atoms in its primitive cell. On its own mesh of k-points, that structure's gap is 3.2 eV in r²SCAN.", "The MoO₃ in the mixture lies 28 meV per atom below a measured form, which is in space group Pnma (COD 9014987).", "The relaxed crystal is itself among the listed phases, one from the Materials Project, and the Materials Project or the COD lists a sample in its space group.", "No moments survive from a start with parallel spins.", "The band gap is indirect, from Γ to a point near k = (0.17, −0.28, 0.47). The least direct gap lies at a point near k = (0.1, −0.21, 0.38). Here k is in the reciprocal axes of the conventional cell."]}, "run_times": {"relaxation_and_ground_state": ["The learned potential PET-MAD, first guess at the structure, which DFT may not use (38 atoms): 15 s on 4 vCPUs (Intel Xeon).", "r²SCAN single point, 2 runs (38 atoms): 17 s (18 k-points, spin-polarised) and 23 s (80 k-points) on 16 vCPUs.", "r²SCAN relaxation (38 atoms, 18 k-points, 7 steps): 23 s on 16 vCPUs (AMD EPYC).", "r²SCAN single point with band energies, 3 runs (38 atoms, 18 k-points): from 17 s (bands at 38 k-points) to 36 s (bands at 97 k-points) on 16 vCPUs (AMD EPYC), summing to 72 s.", "Together these used 37 vCPU-minutes."]}}